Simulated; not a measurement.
{"formula": "Hf5MoFe4", "space_group": "P4/mmm", "property": "altermagnetism and spin splitting", "method": {"name": "r²SCAN", "program": "dft", "known_error": "Its classing of a given order agreed with a second analysis for all 137 antiferromagnets in our tests, so it is as sure as the calculated order and structure."}, "notes": ["The values leave out spin–orbit coupling.", "The remaining notes are on the crystal's structure and ground state.", "r²SCAN puts the magnetic metals Cr, Fe and Co too low in energy beside many of their compounds, so one that has been made can seem unstable, most of all where that element is among its competing phases.", "r²SCAN can give a metal moments that are too large, or that the real one lacks, and can choose the wrong order."], "caution": "The crystal's structure or ground state is in some doubt; see the notes after the results.", "structure": {"cell": {"a": 3.179, "c": 15.899}, "sites": [["Hf", "1a", 0, 0, 0], ["Hf", "2g", 0, 0, 0.1948], ["Hf", "2g", 0, 0, 0.3906], ["Mo", "1d", 0.5, 0.5, 0.5], ["Fe", "2h", 0.5, 0.5, 0.0974], ["Fe", "2h", 0.5, 0.5, 0.2928]], "relaxed_in": "r²SCAN", "starting_structure": "a calculated one from the Alexandria database"}, "values": {"is_altermagnet": false, "largest_spin_moment_within_a_sphere_μB": 1.4}, "ground_state": {"method": "r²SCAN", "program": "dft", "energy_above_hull_meV_per_atom": 101, "magnetic_order": "antiferromagnetic", "kind_of_order_is_decided_in_this_method": false}, "notes_on_the_results": {"notes": ["In the calculated order, spins are opposed in all of the Fe1–Fe1 pairs at 3.10 Å and in all of the Fe1–Fe2 pairs at 3.11 Å. An element's sites are numbered as they come in the structure. The real crystal's pattern can be another.", "It isn't an altermagnet, since a translation takes one spin's atoms to the other's, which makes the two spins' bands the same at every k-point. None of the orders that were searched is one.", "The remaining notes are on the crystal's structure and ground state.", "The magnetic order is undecided, since the lowest states are too close to rank with confidence."]}}